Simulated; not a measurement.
{"formula": "Ti6InSn", "space_group": "Amm2", "property": "magnetic moments under pressure", "method": {"name": "r²SCAN, from cells of slightly less and more volume with the shape and atoms relaxed, at 0 K", "program": "dft", "known_error": "In our tests of r²SCAN on three strongly magnetic metals, the net moment's fall with pressure was within 12% of the measured one in two of them, but three times too small in YFe₂, and in 29 crystals whose d ln m/d ln V was 1 or more, another meta-GGA found no magnetic order in half, and typically differed by a factor of two in the rest."}, "notes": ["The values leave out spin–orbit coupling."], "caution": "Some of these results are doubtful; see the notes after them.", "values": {"log_moment_slope_with_log_volume": 2.51, "hydrostatic_bulk_modulus_GPa": 110}, "structure": {"cell": {"a": 4.752, "b": 6.121, "c": 9.967}, "sites": [["Ti", "2a", 0, 0, 0], ["Ti", "2b", 0.5, 0, 0.2843], ["Ti", "4d", 0, 0.2406, 0.7331], ["Ti", "4e", 0.5, 0.2417, 0.5541], ["In", "2a", 0, 0, 0.4751], ["Sn", "2b", 0.5, 0, 0.8107]], "relaxed_in": "r²SCAN", "starting_structure": "a calculated one from the Open Quantum Materials Database"}, "ground_state": {"method": "r²SCAN", "program": "dft", "energy_above_hull_meV_per_atom": 7, "magnetic_order": "antiferromagnetic"}, "notes_on_the_results": {"notes": ["With 2% less and more volume (steps of 0.02 in ln V), and the shape and atoms relaxed, in the same magnetic order, the pressure changes by +2.30 and −2.11 GPa, which is a bulk modulus of 110 GPa. Each 1% of volume changes a by 0.29%, b by 0.37% and c by 0.33%.", "The integral of the spin density's size, which is 0.47 μB per atom, changes by −4.72% when squeezed and by +5.32% when stretched, so d ln m/d ln V is 2.51.", "Its elastic constants didn't settle whether the structure is mechanically stable, and these results are for it with its symmetry kept.", "The remaining notes are on the crystal's structure and ground state.", "The crystal's relaxation began in space group P-6m2 with 8 atoms in the primitive cell, and didn't keep that symmetry.", "Only some starts reach its moments, and DFT often gives such a metal moments that the real one lacks, so this one's may not be real."]}, "run_times": {"this_property": ["r²SCAN relaxation in a fixed cell, 8 runs (16 atoms, 320 k-points, spin-polarised): from 93 s (4 steps) to 2.6 min (5 steps) on 16 vCPUs (AMD EPYC), summing to 17 min."]}}